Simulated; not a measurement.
{"series": "Bi on Si in 3C-SiC", "what_changes": "the dopant's concentration, and with it the shape of its ordered array", "about": "These values are gathered from the members' own records, and the series may have further members that aren't given here. A pair of members is compared in the methods that have both. The methods disagree on it if two put it in opposite orders, each by more than any stated margin, and it's otherwise too close to tell if one is within that margin. Signs are counted likewise. A percentage is null where the mean size is within the margin. Agreement between methods doesn't show that they're right.", "quantities": [{"quantity": "free electrons for each dopant, with holes negative", "methods_and_checks": ["Plane-wave PAW calculations in VASP 6.6.1 (our patched build) of ordered supercells with the undoped lattice, on r²SCAN's structures (with rVV10 in a layered host), with no spin–orbit coupling. Our own script unfolds their bands onto the host's."], "members": [{"member": "0.926% of the Si sites (4.5×10²⁰ cm⁻³)", "r²SCAN": 1.0, "TASK": 1.0, "LAK": 1.0}, {"member": "1.56% of the Si sites (7.6×10²⁰ cm⁻³)", "HSE06": 1.0, "r²SCAN": 1.0, "TASK": 1.0, "LAK": 1.0}, {"member": "3.12% of the Si sites (1.5×10²¹ cm⁻³)", "HSE06": 1.0, "r²SCAN": 1.0, "TASK": 1.0, "LAK": 1.0}, {"member": "3.7% of the Si sites (1.8×10²¹ cm⁻³)", "HSE06": 1.0, "r²SCAN": 1.0, "TASK": 1.0, "LAK": 1.0}, {"member": "6.25% of the Si sites (3.0×10²¹ cm⁻³)", "HSE06": 1.0, "r²SCAN": 1.0, "TASK": 1.0, "LAK": 1.0}], "agreement": {"margin": 0.15, "all methods": {"on_each_member's_sign": {"agree": 5, "disagree": 0}, "on_each_pair's_order": {"agree": 0, "disagree": 0, "too_close_to_tell": 10}}, "TASK against r²SCAN": {"on_each_member's_sign": {"agree": 5, "disagree": 0}, "on_each_pair's_order": {"agree": 0, "disagree": 0, "too_close_to_tell": 10}, "mean_difference": 0.0, "mean_absolute_difference_as_percent_of_the_mean_size": 0.0, "mean_absolute_difference_in_changes_between_members_as_percent_of_their_mean_size": null}, "LAK against r²SCAN": {"on_each_member's_sign": {"agree": 5, "disagree": 0}, "on_each_pair's_order": {"agree": 0, "disagree": 0, "too_close_to_tell": 10}, "mean_difference": 0.0, "mean_absolute_difference_as_percent_of_the_mean_size": 0.0, "mean_absolute_difference_in_changes_between_members_as_percent_of_their_mean_size": null}, "HSE06 against r²SCAN": {"on_each_member's_sign": {"agree": 4, "disagree": 0}, "on_each_pair's_order": {"agree": 0, "disagree": 0, "too_close_to_tell": 6}, "mean_difference": 0.0, "mean_absolute_difference_as_percent_of_the_mean_size": 0.0, "mean_absolute_difference_in_changes_between_members_as_percent_of_their_mean_size": null}}}, {"quantity": "the change in the gap between the host's band edges, at the undoped lattice, in eV", "methods_and_checks": ["Plane-wave PAW calculations in VASP 6.6.1 (our patched build) of ordered supercells with the undoped lattice, on r²SCAN's structures (with rVV10 in a layered host), with no spin–orbit coupling. Our own script unfolds their bands onto the host's. None of these functionals has the carriers' dynamical screening, which narrows a real doped crystal's gap, and only the hybrid has part of their exchange. The gap's narrowing by carriers missed our check: for Si in β-Ga₂O₃ and Zn in GaAs, HSE06 gave only about 12% of that inferred from measurements, and the meta-GGAs about 5%. For 11 isovalent dopants in tetrahedral hosts and In₂O₃, HSE06's change of gap, with the lattice free, always had the measured sign, and a median error of 0.02 eV, or 18% (15 to 34% in the meta-GGAs). It missed our check on the differences between one host's dopants. The array's shape matters. For 147 dopants in two shapes of cell, scaled to one concentration, r²SCAN's change of gap differed by a median of 0.012 eV (28% of it), and for one in ten by over 0.04 eV, or more than its own size. The edges are the host's own, at Γ and at X, and each is the mean of any states that the dopant splits, at one k-point of the cell. Its own states, a split-off one or another valley may lie further into the gap."], "members": [{"member": "0.926% of the Si sites (4.5×10²⁰ cm⁻³)", "r²SCAN": 0.004, "TASK": -0.004, "LAK": -0.011}, {"member": "1.56% of the Si sites (7.6×10²⁰ cm⁻³)", "HSE06": -0.02, "r²SCAN": 0.01, "TASK": -0.003, "LAK": -0.015}, {"member": "3.12% of the Si sites (1.5×10²¹ cm⁻³)", "HSE06": -0.023, "r²SCAN": 0.022, "TASK": -0.004, "LAK": -0.029}, {"member": "3.7% of the Si sites (1.8×10²¹ cm⁻³)", "HSE06": -0.07, "r²SCAN": 0.001, "TASK": -0.03, "LAK": -0.056}, {"member": "6.25% of the Si sites (3.0×10²¹ cm⁻³)", "HSE06": -0.042, "r²SCAN": 0.052, "TASK": 0.005, "LAK": -0.05}], "agreement": {"margin": 0.01, "all methods": {"on_each_member's_sign": {"agree": 0, "disagree": 2, "too_close_to_tell": 3}, "on_each_pair's_order": {"agree": 1, "disagree": 5, "too_close_to_tell": 4}}, "TASK against r²SCAN": {"on_each_member's_sign": {"agree": 0, "disagree": 0, "too_close_to_tell": 5}, "on_each_pair's_order": {"agree": 2, "disagree": 0, "too_close_to_tell": 8}, "mean_difference": -0.025, "mean_absolute_difference_as_percent_of_the_mean_size": 140.4, "mean_absolute_difference_in_changes_between_members_as_percent_of_their_mean_size": 80.0}, "LAK against r²SCAN": {"on_each_member's_sign": {"agree": 0, "disagree": 2, "too_close_to_tell": 3}, "on_each_pair's_order": {"agree": 1, "disagree": 5, "too_close_to_tell": 4}, "mean_difference": -0.05, "mean_absolute_difference_as_percent_of_the_mean_size": 280.9, "mean_absolute_difference_in_changes_between_members_as_percent_of_their_mean_size": 171.7}, "HSE06 against r²SCAN": {"on_each_member's_sign": {"agree": 0, "disagree": 2, "too_close_to_tell": 2}, "on_each_pair's_order": {"agree": 2, "disagree": 2, "too_close_to_tell": 2}, "mean_difference": -0.06, "mean_absolute_difference_as_percent_of_the_mean_size": 282.4, "mean_absolute_difference_in_changes_between_members_as_percent_of_their_mean_size": 132.1}}}, {"quantity": "the change in the gap once the lattice is free, in eV", "methods_and_checks": ["Plane-wave PAW calculations in VASP 6.6.1 (our patched build) of ordered supercells with the undoped lattice, on r²SCAN's structures (with rVV10 in a layered host), with no spin–orbit coupling. Our own script unfolds their bands onto the host's. None of these functionals has the carriers' dynamical screening, which narrows a real doped crystal's gap, and only the hybrid has part of their exchange. The gap's narrowing by carriers missed our check: for Si in β-Ga₂O₃ and Zn in GaAs, HSE06 gave only about 12% of that inferred from measurements, and the meta-GGAs about 5%. For 11 isovalent dopants in tetrahedral hosts and In₂O₃, HSE06's change of gap, with the lattice free, always had the measured sign, and a median error of 0.02 eV, or 18% (15 to 34% in the meta-GGAs). It missed our check on the differences between one host's dopants. The array's shape matters. For 147 dopants in two shapes of cell, scaled to one concentration, r²SCAN's change of gap differed by a median of 0.012 eV (28% of it), and for one in ten by over 0.04 eV, or more than its own size. The edges are the host's own, at Γ and at X, and each is the mean of any states that the dopant splits, at one k-point of the cell. Its own states, a split-off one or another valley may lie further into the gap. To that is added the undoped host's change of gap, in r²SCAN, under the strain that would free the doped cell."], "members": [{"member": "0.926% of the Si sites (4.5×10²⁰ cm⁻³)", "r²SCAN": 0.007, "TASK": 0.0, "LAK": -0.008}, {"member": "1.56% of the Si sites (7.6×10²⁰ cm⁻³)", "HSE06": -0.014, "r²SCAN": 0.016, "TASK": 0.003, "LAK": -0.009}, {"member": "3.12% of the Si sites (1.5×10²¹ cm⁻³)", "HSE06": -0.011, "r²SCAN": 0.034, "TASK": 0.008, "LAK": -0.016}, {"member": "3.7% of the Si sites (1.8×10²¹ cm⁻³)", "HSE06": -0.055, "r²SCAN": 0.016, "TASK": -0.015, "LAK": -0.042}, {"member": "6.25% of the Si sites (3.0×10²¹ cm⁻³)", "HSE06": -0.017, "r²SCAN": 0.077, "TASK": 0.03, "LAK": -0.025}], "agreement": {"margin": 0.01, "all methods": {"on_each_member's_sign": {"agree": 0, "disagree": 4, "too_close_to_tell": 1}, "on_each_pair's_order": {"agree": 2, "disagree": 2, "too_close_to_tell": 6}}, "TASK against r²SCAN": {"on_each_member's_sign": {"agree": 1, "disagree": 1, "too_close_to_tell": 3}, "on_each_pair's_order": {"agree": 5, "disagree": 0, "too_close_to_tell": 5}, "mean_difference": -0.0248, "mean_absolute_difference_as_percent_of_the_mean_size": 82.7, "mean_absolute_difference_in_changes_between_members_as_percent_of_their_mean_size": 62.0}, "LAK against r²SCAN": {"on_each_member's_sign": {"agree": 0, "disagree": 3, "too_close_to_tell": 2}, "on_each_pair's_order": {"agree": 2, "disagree": 2, "too_close_to_tell": 6}, "mean_difference": -0.05, "mean_absolute_difference_as_percent_of_the_mean_size": 166.7, "mean_absolute_difference_in_changes_between_members_as_percent_of_their_mean_size": 131.0}, "HSE06 against r²SCAN": {"on_each_member's_sign": {"agree": 0, "disagree": 4}, "on_each_pair's_order": {"agree": 2, "disagree": 0, "too_close_to_tell": 4}, "mean_difference": -0.06, "mean_absolute_difference_as_percent_of_the_mean_size": 167.8, "mean_absolute_difference_in_changes_between_members_as_percent_of_their_mean_size": 108.5}}}, {"quantity": "the Fermi level's depth into the conduction band, in eV", "methods_and_checks": ["Plane-wave PAW calculations in VASP 6.6.1 (our patched build) of ordered supercells with the undoped lattice, on r²SCAN's structures (with rVV10 in a layered host), with no spin–orbit coupling. Our own script unfolds their bands onto the host's. The rise of the absorption edge, or of the Fermi level over the valence edge, missed our check: for 10 donors in oxides and GaN, HSE06's was always above the measured one, by a median of 0.24 eV, or 82%, and the meta-GGAs' by 0.23 to 0.29 eV. It had the right order in 39 of the 41 pairs of one lab's samples that differ by over 0.05 eV. Between two shapes of cell, for 120 donors and acceptors in r²SCAN, the dopant's effect on the Fermi level differed by a median of 0.006 eV (2% of its depth), and for one in ten by over 0.04 eV (9%). Its effect on the mass differed by under 4% of the mass for nine in ten."], "members": [{"member": "0.926% of the Si sites (4.5×10²⁰ cm⁻³)", "r²SCAN": 0.301, "TASK": 0.321, "LAK": 0.293}, {"member": "1.56% of the Si sites (7.6×10²⁰ cm⁻³)", "HSE06": 0.427, "r²SCAN": 0.412, "TASK": 0.441, "LAK": 0.402}, {"member": "3.12% of the Si sites (1.5×10²¹ cm⁻³)", "HSE06": 0.644, "r²SCAN": 0.619, "TASK": 0.664, "LAK": 0.608}, {"member": "3.7% of the Si sites (1.8×10²¹ cm⁻³)", "HSE06": 0.728, "r²SCAN": 0.693, "TASK": 0.742, "LAK": 0.679}, {"member": "6.25% of the Si sites (3.0×10²¹ cm⁻³)", "HSE06": 0.956, "r²SCAN": 0.898, "TASK": 0.97, "LAK": 0.895}], "agreement": {"margin": 0.03, "all methods": {"on_each_member's_sign": {"agree": 5, "disagree": 0}, "on_each_pair's_order": {"agree": 10, "disagree": 0}}, "TASK against r²SCAN": {"on_each_member's_sign": {"agree": 5, "disagree": 0}, "on_each_pair's_order": {"agree": 10, "disagree": 0}, "mean_difference": 0.043, "mean_absolute_difference_as_percent_of_the_mean_size": 7.4, "mean_absolute_difference_in_changes_between_members_as_percent_of_their_mean_size": 8.4}, "LAK against r²SCAN": {"on_each_member's_sign": {"agree": 5, "disagree": 0}, "on_each_pair's_order": {"agree": 10, "disagree": 0}, "mean_difference": -0.0092, "mean_absolute_difference_as_percent_of_the_mean_size": 1.6, "mean_absolute_difference_in_changes_between_members_as_percent_of_their_mean_size": 1.7}, "HSE06 against r²SCAN": {"on_each_member's_sign": {"agree": 4, "disagree": 0}, "on_each_pair's_order": {"agree": 6, "disagree": 0}, "mean_difference": 0.0333, "mean_absolute_difference_as_percent_of_the_mean_size": 5.1, "mean_absolute_difference_in_changes_between_members_as_percent_of_their_mean_size": 9.1}}}, {"quantity": "the electrons' optical mass, in free electron masses", "methods_and_checks": ["Plane-wave PAW calculations in VASP 6.6.1 (our patched build) of ordered supercells with the undoped lattice, on r²SCAN's structures (with rVV10 in a layered host), with no spin–orbit coupling. Our own script unfolds their bands onto the host's. The masses missed our check against measured plasma energies: for 10 pairs of host and dopant, HSE06's median error was 32%, and the meta-GGAs' 19 to 34%. In HSE06, Mo in In₂O₃ got no mass, and counts as a miss. P in Ge was within 1%, Sn in In₂O₃ about 10% too light, C in GaAs 45% too heavy, and Nb in SrTiO₃ 65% too light. Two labs' masses for Al in ZnO themselves differ by a factor of 1.8. Between two shapes of cell, for 120 donors and acceptors in r²SCAN, the dopant's effect on the Fermi level differed by a median of 0.006 eV (2% of its depth), and for one in ten by over 0.04 eV (9%). Its effect on the mass differed by under 4% of the mass for nine in ten."], "members": [{"member": "0.926% of the Si sites (4.5×10²⁰ cm⁻³)", "r²SCAN": 0.328, "TASK": 0.31, "LAK": 0.338}, {"member": "1.56% of the Si sites (7.6×10²⁰ cm⁻³)", "HSE06": 0.336, "r²SCAN": 0.347, "TASK": 0.325, "LAK": 0.354}, {"member": "3.12% of the Si sites (1.5×10²¹ cm⁻³)", "HSE06": 0.364, "r²SCAN": 0.378, "TASK": 0.353, "LAK": 0.384}, {"member": "3.7% of the Si sites (1.8×10²¹ cm⁻³)", "HSE06": 0.374, "r²SCAN": 0.395, "TASK": 0.37, "LAK": 0.4}, {"member": "6.25% of the Si sites (3.0×10²¹ cm⁻³)", "HSE06": 0.404, "r²SCAN": 0.426, "TASK": 0.396, "LAK": 0.426}], "agreement": {"margin": 0.03, "all methods": {"on_each_member's_sign": {"agree": 5, "disagree": 0}, "on_each_pair's_order": {"agree": 6, "disagree": 0, "too_close_to_tell": 4}}, "TASK against r²SCAN": {"on_each_member's_sign": {"agree": 5, "disagree": 0}, "on_each_pair's_order": {"agree": 6, "disagree": 0, "too_close_to_tell": 4}, "mean_difference": -0.024, "mean_absolute_difference_as_percent_of_the_mean_size": 6.4, "mean_absolute_difference_in_changes_between_members_as_percent_of_their_mean_size": 11.1}, "LAK against r²SCAN": {"on_each_member's_sign": {"agree": 5, "disagree": 0}, "on_each_pair's_order": {"agree": 6, "disagree": 0, "too_close_to_tell": 4}, "mean_difference": 0.0056, "mean_absolute_difference_as_percent_of_the_mean_size": 1.5, "mean_absolute_difference_in_changes_between_members_as_percent_of_their_mean_size": 9.0}, "HSE06 against r²SCAN": {"on_each_member's_sign": {"agree": 4, "disagree": 0}, "on_each_pair's_order": {"agree": 3, "disagree": 0, "too_close_to_tell": 3}, "mean_difference": -0.017, "mean_absolute_difference_as_percent_of_the_mean_size": 4.4, "mean_absolute_difference_in_changes_between_members_as_percent_of_their_mean_size": 15.7}}}, {"quantity": "the electrons' optical mass over that of the undoped host's rigid bands with as many, less one, in %", "methods_and_checks": ["Plane-wave PAW calculations in VASP 6.6.1 (our patched build) of ordered supercells with the undoped lattice, on r²SCAN's structures (with rVV10 in a layered host), with no spin–orbit coupling. Our own script unfolds their bands onto the host's. Between two shapes of cell, for 120 donors and acceptors in r²SCAN, the dopant's effect on the Fermi level differed by a median of 0.006 eV (2% of its depth), and for one in ten by over 0.04 eV (9%). Its effect on the mass differed by under 4% of the mass for nine in ten."], "members": [{"member": "0.926% of the Si sites (4.5×10²⁰ cm⁻³)", "r²SCAN": 1.0, "TASK": 1.0, "LAK": 1.0}, {"member": "1.56% of the Si sites (7.6×10²⁰ cm⁻³)", "HSE06": 0.0, "r²SCAN": 1.0, "TASK": 1.0, "LAK": 1.0}, {"member": "3.12% of the Si sites (1.5×10²¹ cm⁻³)", "HSE06": 1.0, "r²SCAN": 2.0, "TASK": 2.0, "LAK": 1.0}, {"member": "3.7% of the Si sites (1.8×10²¹ cm⁻³)", "HSE06": 1.0, "r²SCAN": 4.0, "TASK": 4.0, "LAK": 3.0}, {"member": "6.25% of the Si sites (3.0×10²¹ cm⁻³)", "HSE06": 1.0, "r²SCAN": 3.0, "TASK": 3.0, "LAK": 2.0}], "agreement": {"margin": 8.0, "all methods": {"on_each_member's_sign": {"agree": 0, "disagree": 0, "too_close_to_tell": 5}, "on_each_pair's_order": {"agree": 0, "disagree": 0, "too_close_to_tell": 10}}, "TASK against r²SCAN": {"on_each_member's_sign": {"agree": 0, "disagree": 0, "too_close_to_tell": 5}, "on_each_pair's_order": {"agree": 0, "disagree": 0, "too_close_to_tell": 10}, "mean_difference": 0.0, "mean_absolute_difference_as_percent_of_the_mean_size": null, "mean_absolute_difference_in_changes_between_members_as_percent_of_their_mean_size": null}, "LAK against r²SCAN": {"on_each_member's_sign": {"agree": 0, "disagree": 0, "too_close_to_tell": 5}, "on_each_pair's_order": {"agree": 0, "disagree": 0, "too_close_to_tell": 10}, "mean_difference": -0.6, "mean_absolute_difference_as_percent_of_the_mean_size": null, "mean_absolute_difference_in_changes_between_members_as_percent_of_their_mean_size": null}, "HSE06 against r²SCAN": {"on_each_member's_sign": {"agree": 0, "disagree": 0, "too_close_to_tell": 4}, "on_each_pair's_order": {"agree": 0, "disagree": 0, "too_close_to_tell": 6}, "mean_difference": -1.75, "mean_absolute_difference_as_percent_of_the_mean_size": null, "mean_absolute_difference_in_changes_between_members_as_percent_of_their_mean_size": null}}}, {"quantity": "the lattice's mean linear strain over the dopants' density, in Å³", "methods_and_checks": ["r²SCAN in VASP 6.6.1 (our patched build): the stress of an ordered supercell, relaxed at the undoped lattice, over the host's stiffness. Against measured lattices, for 17 dopants in Si, Ge, diamond, GaAs, GaSb and two oxides, the median error in the strain over the dopants' density was 0.25 Å³, or 9%, with every sign right, which passed our check. In those oxides, Nb's in SrTiO₃ was 1% too large, and Sn's in In₂O₃ 37% too small. It has no layered host."], "members": [{"member": "0.926% of the Si sites (4.5×10²⁰ cm⁻³)", "r²SCAN": 3.98}, {"member": "1.56% of the Si sites (7.6×10²⁰ cm⁻³)", "r²SCAN": 4.07}, {"member": "3.12% of the Si sites (1.5×10²¹ cm⁻³)", "r²SCAN": 4.12}, {"member": "3.7% of the Si sites (1.8×10²¹ cm⁻³)", "r²SCAN": 4.23}, {"member": "6.25% of the Si sites (3.0×10²¹ cm⁻³)", "r²SCAN": 4.18}]}]}